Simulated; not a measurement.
{"step": "SiHBr* → SiBr* + H*", "face": "hexagonal MoSi₂(10-11)", "about": "Part of a network of reactions for the thermal atomic layer deposition of MoSi2 on itself. The slab was cut from the crystal at rev-vdW-DF2's lattice (a = 4.612, c = 6.600 Å), and is 6.8 Å thick, with its lowest 45% of atoms held and Si outermost. In rev-vdW-DF2 it had the lowest surface energy, by only 0.7%, of 24 endings of 6 low-index faces that aren't polar, each in its smallest cell, at chemical potentials midway between those of the film's equilibria with its two neighbouring solids. In rev-vdW-DF2's tests of this slab with Cl, CO and an adatom, a finer k-mesh than the energies' moved an energy of adsorption by up to 0.02 eV (1.5%), a wider cell (where the site was the same) by 0.02 eV (1.3%), and more held layers by 0.03 eV (2.0%), where the percentages are of those energies' mean size. The solid MoSi2 of a cycle's reactions is the usual form, against which this one's static energy is +0.028 eV an atom in rev-vdW-DF2. The film is taken to be this form of the crystal, though it may grow in another, or be amorphous.", "method": "Plane-wave PAW DFT in our DFT code. rev-vdW-DF2 made the structures and vibrations, from starts that learned potentials proposed, and r²SCAN+rVV10, optB88-vdW and RPBE are single points on those structures. optB88-vdW is close kin to rev-vdW-DF2, so their agreement shows little, and RPBE has no dispersion, so it binds large fragments too weakly. A star marks what is adsorbed. Each fragment is alone in its cell on a clean face, where a film that grows is crowded and rough. Energies are electronic, with no zero-point energy unless they say so. The slab is Mo18Si42, with its lowest 27 atoms held, in a cell of 1.07 nm² by 22.5 Å, with a dipole correction. Its k-mesh is 2×2 shifted for structures and 3×3 for energies, which are extrapolated from a Gaussian smearing of 0.2 eV. Each energy had a search for lower electronic states. rev-vdW-DF2's also tested for a magnet, and the other methods have spin only where it found one. Wavenumbers are with the slab held still, so by the reduced mass the stretch of a bond to one of its atoms is too low, by up to about half where that atom is much the lighter. Reactants and products are each at their lowest found, and apart, from runs that aren't among those timed here. Atoms count as bonded within 1.22 times the sum of their covalent radii plus 0.1 Å, and hollows of different stacking aren't told apart.", "search": "The learned potential PET-MAD began 18 scans and 40 guesses with the bonds half made, and refined the lowest, which it also tried at 24 other places. Another learned potential climbed from 32 copies of the lowest tops. DFT tried 2 of the lowest paths, and a lower one may exist. Moves between sites and conformers are taken to be faster than the step. One calculator jumped between all these structures, which is the likely cause of any warning on its trajectory's energy.", "known_errors": ["Against 15 barriers of small molecules on Ru, Rh, Ir and NiAl, derived from measurements (three are those of functionals that match molecular beams, one of them RPBE), the mean absolute error was 0.41 eV (46% of the mean size) in rev-vdW-DF2, 0.50 (55%) in r²SCAN+rVV10, 0.35 (39%) in optB88-vdW and 0.16 (18%) in RPBE. On average rev-vdW-DF2 put the 7 from the gas 0.56 eV (77%) too low, the 5 splittings on the surface 0.29 eV (31%) too low and the 3 recombinations 0.28 eV (22%) too high. In rev-vdW-DF2, 29 differences between them of over 0.2 eV (0.87 on average) were 58% off, and 86% had the right sign. So rev-vdW-DF2 missed our pass mark (0.2 eV and 25%, with differences under 50% off and 85% right in sign). RPBE met it. Trends between faces are barely tested. No measured case had a halogen, a precursor or a large ligand, or was on Mo or a silicide.", "A random 162 steps were searched again on PET-MAD alone, about three times as hard and from another seed. In rev-vdW-DF2 its top was over 0.1 eV lower (about 14% of a typical barrier) in 24, and that much higher in 11. Only 10 of the lower ones were converged saddles that lead to the products, and those were at most 0.5 eV lower.", "As a test of the program alone, VASP made r²SCAN+rVV10 single points on the same structures for 1099 steps of smaller fragments without spin. Its barriers differed from our DFT code's by a mean 0.004 eV (0.6% of their mean size), and by at most 0.03."], "outcome": "The top is a saddle that was converged on DFT's forces, with a negative curvature along its mode. DFT relaxations from its two sides gave the structures before and after it. Those could stop at 0.05 eV/Å, so either may be a shelf and no true minimum.", "top_above_the_reactants_eV": {"rev-vdW-DF2": 0.05, "r²SCAN+rVV10": 0.05, "optB88-vdW": 0.19, "RPBE": 0.03, "range": "0.16 eV, of values near zero (0.14 eV without RPBE)"}, "reaction_energy_eV": {"rev-vdW-DF2": -0.49, "r²SCAN+rVV10": -0.58, "optB88-vdW": -0.37, "RPBE": -0.52, "range": "0.21 eV, 43% of their mean size (0.21 eV without RPBE)", "signs": "agree"}, "rates": {"about": "By transition-state theory, at kT/h over the highest in free energy of the top and the two sides, with no tunnelling, diffusion or count of equivalent paths. Where two fragments meet, a constant is per site, and is to be multiplied by both coverages. The adsorbate's atoms vibrate harmonically on a rigid slab, with imaginary modes and those under 50 cm⁻¹ raised to that, which understates the entropy of what is loosely bound.", "°C": [200, 300, 400], "forward": {"rev-vdW-DF2_zero_point_change_to_the_top_eV": -0.08, "rev-vdW-DF2_prefactor_over_the_top_at_300_°C_per_s": "8.9e+12", "log10_rate_constant_per_s": {"rev-vdW-DF2": [13.0, 13.1, 13.1], "r²SCAN+rVV10": [13.0, 13.1, 13.1], "optB88-vdW": [11.7, 12.0, 12.2], "RPBE": [13.0, 13.1, 13.1], "range": [1.3, 1.1, 0.9], "range_without_RPBE": [1.3, 1.1, 0.9]}}, "backward": {"rev-vdW-DF2_zero_point_change_to_the_top_eV": -0.05, "rev-vdW-DF2_prefactor_over_the_top_at_300_°C_per_s": "9.8e+12", "log10_rate_constant_per_s": {"rev-vdW-DF2": [7.5, 8.5, 9.3], "r²SCAN+rVV10": [6.5, 7.8, 8.6], "optB88-vdW": [7.5, 8.5, 9.2], "RPBE": [7.2, 8.3, 9.1], "range": [1.0, 0.7, 0.7], "range_without_RPBE": [1.0, 0.7, 0.7]}}}, "in_rev-vdW-DF2": {"apart": {"SiHBr*": "Si to 1 Mo and 1 Si", "H*": "H to 1 Mo and 1 Si", "SiBr*": "Si to 2 Mo and 3 Si"}, "along_the_path": {"before": {"eV_against_the_top_on_the_structures_mesh": 0.0, "parting_Si1–H2_Å": 1.81, "bonded": "Si to 2 Mo and 2 Si; H to 1 Mo"}, "top": {"eV_against_the_top_on_the_structures_mesh": 0.0, "parting_Si1–H2_Å": 1.97, "bonded": "Si to 2 Mo and 2 Si; H to 1 Mo"}, "after": {"eV_against_the_top_on_the_structures_mesh": -0.27, "parting_Si1–H2_Å": 2.98, "bonded": "Si to 2 Mo and 2 Si; H to 1 Mo and 1 Si"}}, "at_the_top": {"bonds_to_the_slab_Å": {"Si1–Si(s)": [2.48, 2.6], "Si1–Mo(s)": [2.49, 2.7], "H2–Mo(s)": [1.78]}, "own_bonds_Å": {"Si1–Br3": 2.25}, "bader_charge_e": -0.28, "bader_charges_e": {"Si1": 0.65, "H2": -0.3, "Br3": -0.63}, "work_function_eV": {"clean": 5.07, "with_it": 5.03}, "d_band_centre_of_the_bonded_atoms_when_clean_eV": -0.19, "largest_move_of_a_slab_atom_Å": 0.45, "wavenumbers_cm-1": "179i 45 56 137 189 212 422 447 1659", "structure_Å": "Si1 0.00 0.00 0.49; H2 0.17 1.96 0.63; Br3 0.65 -0.14 2.63; Mo(s) 1.41 -0.94 -1.61; Mo(s) 0.07 1.89 -1.14; Si(s) -0.73 -2.26 -0.57; Si(s) -2.42 0.36 0.09"}}, "run_times": ["a search for a fragment's poses with the learned potential PET-MAD (63 atoms): 103 s on 16 vCPUs (Intel Xeon).", "a search for a step's saddles with the learned potential PET-MAD (63 atoms): 1,111 s on 16 vCPUs (Intel Xeon).", "rev-vdW-DF2 search for a saddle and its ends in our DFT code, with the learned potential PET-MAD choosing the steps, 2 runs (63 atoms): 425 to 431 s each on 16 vCPUs (Intel Xeon).", "rev-vdW-DF2 relaxation of a slab in our DFT code (60 atoms): 35 s on 16 vCPUs (Intel Xeon).", "rev-vdW-DF2 single point on a slab in our DFT code, with a search for lower electronic states, 3 runs (60 to 63 atoms): 17 to 233 s each on 16 vCPUs (AMD EPYC, Intel Xeon).", "r²SCAN+rVV10 single point on a slab in our DFT code, with a search for lower electronic states, 2 runs (60 to 63 atoms): 51 to 61 s each on 16 vCPUs (AMD EPYC).", "optB88-vdW single point on a slab in our DFT code, with a search for lower electronic states, 2 runs (60 to 63 atoms): 25 to 101 s each on 16 vCPUs (AMD EPYC, Intel Xeon).", "RPBE single point on a slab in our DFT code, with a search for lower electronic states, 2 runs (60 to 63 atoms): 20 to 34 s each on 16 vCPUs (AMD EPYC, Intel Xeon).", "searches for saddles and their ends with a learned potential, and not DFT (63 atoms): 17 s on one shared H100.", "rev-vdW-DF2 force constants of an adsorbate by finite differences in our DFT code (63 atoms): 124 s on 16 vCPUs (AMD EPYC)."]}